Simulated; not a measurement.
{"formula": "La2Co2Zn15", "space_group": "R-3m", "property": "relaxed structure and formation energy", "method": {"name": "r²SCAN", "program": "dft", "known_error": "On magnetic metals in our tests, it missed measured formation enthalpies by 0.08 eV per atom and volumes by 2% on average. Its competing phases and elements may have used any of our builds. Put on one zero, their energies agreed within 0.13 meV per atom in nine of ten, but about one magnetic run in fifty ended in another state."}, "notes": ["A learned potential took the relaxation's first steps, and DFT finished it. No distortion of lower symmetry was looked for, except any that an order of spins or orbitals brings, so the crystal may be unstable against one.", "The hull is built from a list of measured and predicted phases of these elements, in the same method. Most of those were relaxed by a learned potential and then loosely by DFT, which in a few left the potential's cell as it was.", "In our tests the cohesive energies of 22 transition metals missed by 0.4 eV per atom on average, and a compound carries its elements' errors in proportion.", "The states at the Fermi level are averaged over about 0.1 eV.", "A label such as Zn1 counts that element's sites, in the structure's order.", "The formation energy is relative to double hcp La, ferromagnetic fcc Co (lower in r²SCAN than its usual form) and hcp Zn.", "Our list of phases has no other structure of this formula, so none was compared.", "r²SCAN puts the magnetic metals Cr, Fe and Co too low in energy beside many of their compounds, so one that has been made can seem unstable, most of all where that element is among its competing phases. In our tests, the formation energies of CoSb, Co₂P, Zr₂Co, HfCo₂, FeGe, FeSi and Cr₃Si lay about 0.1 to 0.2 eV per atom above measured ones, but those of Pt's alloys with Cr or Fe (CrPt₃, FePt, FePt₃ and Fe₃Pt) lay about as far below.", "r²SCAN can give a metal moments that are too large, or that the real one lacks, and can choose the wrong order."], "values": {"formation_energy_eV_per_atom": -0.227, "energy_above_hull_meV_per_atom": 52, "cohesive_energy_eV_per_atom": 2.3, "band_gap_eV": 0.0, "states_at_fermi_level_per_eV_per_atom": 0.35, "unenhanced_sommerfeld_coefficient_mJ_per_K2_per_mol_of_atoms": 0.83, "density_g_per_cm3": 7.56, "volume_Å3_per_atom": 15.9, "magnetic_order": "antiferromagnetic", "kind_of_order_is_decided_in_this_method": true, "net_moment_μB_per_formula_unit": 0.0, "dimensions_of_bonding": 3, "is_polar": false, "nearest_neighbours_Å": {"Co–Co": 2.43, "Zn–Zn": 2.49, "La–Co": 3.18}, "neighbours": {"La": "1 Co at 3.18 Å and 18 Zn at 3.26 to 3.48 Å", "Co": "1 Co at 2.43 Å, 12 Zn (3 at 2.76, 6 at 2.77 and 3 at 2.79 Å) and 1 La at 3.18 Å", "Zn1": "8 Zn (4 at 2.55 and 4 at 2.57 Å), 2 Co at 2.76 Å and 2 La at 3.40 Å [icosahedron]", "Zn2": "8 Zn at 2.49 to 2.83 Å, 2 Co at 2.77 Å and 2 La at 3.26 Å [distorted icosahedron]", "Zn3": "8 Zn at 2.57 to 2.83 Å, 1 Co at 2.79 Å and 3 La (2 at 3.28 and 1 at 3.48 Å) [distorted icosahedron]"}, "lowest_mixture_of_other_formulas": [{"formula": "La3Zn22", "space_group": "I4_1/amd", "share_of_atoms": 0.752, "formation_energy_eV_per_atom": -0.314, "structure_is_from": "the Materials Project"}, {"formula": "La2Zn17", "space_group": "R-3m", "share_of_atoms": 0.143, "formation_energy_eV_per_atom": -0.298, "structure_is_from": "the Materials Project"}, {"formula": "Co", "share_of_atoms": 0.105}], "energy_above_that_mixture_meV_per_atom": 52}, "structure": {"cell": {"a": 8.95, "c": 13.067}, "sites": [["La", "6c", 0, 0, 0.3361], ["Co", "6c", 0, 0, 0.093], ["Zn", "9d", 0.5, 0, 0.5], ["Zn", "18f", 0.2787, 0, 0], ["Zn", "18h", 0.1648, 0.8352, 0.1792]], "relaxed_in": "r²SCAN", "before_relaxation": {"source": "a calculated one from the Alexandria database", "space_group": "R-3m", "cell": {"a": 9.03, "c": 13.227}, "sites": [["La", "6c", 0, 0, 0.3366], ["Co", "6c", 0, 0, 0.0919], ["Zn", "9d", 0.5, 0, 0.5], ["Zn", "18f", 0.28, 0, 0], ["Zn", "18h", 0.165, 0.835, 0.1805]]}}, "run_times": {"relaxation_and_ground_state": ["The learned potential PET-OMat, first guess at the structure, which DFT may not use (19 atoms): 10 s on 4 vCPUs (Intel Xeon).", "r²SCAN single point, 2 runs (19 atoms): 22 s (112 k-points, light settings) and 29 s (32 k-points, spin-polarised) on 4 vCPUs (Intel Xeon).", "r²SCAN single point, 14 runs (spin-polarised): from 7 s (19 atoms, 128 k-points, light settings) to 1.9 min (38 atoms, 200 k-points) on 16 vCPUs, summing to 8.8 min.", "r²SCAN relaxation, 3 runs (spin-polarised): from 25 s (19 atoms, 112 k-points, 5 steps) to 95 s (38 atoms, 72 k-points, 5 steps) on 16 vCPUs (Intel Xeon), summing to 3.3 min.", "r²SCAN single point with band energies (38 atoms, 200 k-points, bands at 133 k-points, spin-polarised): 4.7 min on 16 vCPUs (Intel Xeon).", "Together these used 4.5 vCPU-hours."]}}